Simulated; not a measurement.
{"formula": "Ru2Si", "space_group": "C2/m", "property": "orbital make-up of the electronic states", "method": {"name": "r²SCAN, with Löwdin's projections of the states", "program": "our DFT code", "known_error": "In our tests on 61 crystals, our DFT code and VASP agreed within 0.05 eV on a centre and 1 point on a share nine times in ten, but another choice of orbitals often changes a share by 10 to 60% of itself, and typically moves a centre by 0.1 eV, or by 0.3 for an early metal's d and 0.7 for a metal's p."}, "notes": ["Our DFT code projects the states on free atoms' orbitals, made orthogonal by Löwdin's method, and our own script averages over energy, so counts and shares are approximate.", "A shell's centre is the mean energy of the middle 80% of its filled states, over all its element's atoms, and its marks are the means around their 10% and 90% points. Its count includes its share of the bonds, so a formally empty shell has one too.", "Energies are from the Fermi level, and states are counted down to −12 eV, or −17 for Si 3p. A shell may have gaps between its marks, so its centre is a mean and needn't be a level. Weight in a distant band can pull a mark far out, and the centre too.", "Densities of states are of both spins, and are converged to about 5%, except beside narrow peaks and in dips. Those at the Fermi level are averaged over about 0.1 eV, so beside a steep edge they take in its tail.", "The rest of the states lies in shells that aren't named, such as most elements' outer s, or in no orbital, as between the atoms. Most metals' empty p shells aren't projected on, so their neighbours' counts and shares take in part of that weight."], "caution": "The crystal's structure or ground state is in some doubt; see the notes after the results.", "values": {"filled_shells": {"Ru 4d": {"electrons_per_atom": 7.3, "centre_eV": -3.25, "lower_mark_eV": -6.0, "upper_mark_eV": -0.9}, "Si 3p": {"electrons_per_atom": 2.6, "centre_eV": -5.14, "lower_mark_eV": -9.2, "upper_mark_eV": -1.7}}, "states_at_the_fermi_level_per_eV_per_atom": 0.61, "mean_states_per_eV_per_atom_in_ranges_from_the_fermi_level": {"−1.5 to 0 eV": 0.64, "−0.3 to 0 eV": 0.53, "0 to 0.3 eV": 0.74, "0 to 1.5 eV": 0.69}, "shares_at_the_fermi_level_percent": {"Ru 4d": 91, "Si 3p": 4, "the rest": 4}, "states_at_the_fermi_level_per_eV_per_atom_of_its_element": {"Ru 4d": 0.84, "Si 3p": 0.077}}, "structure": {"cell": {"a": 10.109, "b": 2.833, "c": 5.633, "beta": 105.68}, "sites": [["Ru", "4i", 0.0279, 0, 0.2722], ["Ru", "4i", 0.3087, 0, 0.3524], ["Si", "4i", 0.3549, 0, 0.9563]], "relaxed_in": "r²SCAN", "starting_structure": "a calculated one from the Alexandria database"}, "ground_state": {"method": "r²SCAN", "program": "our DFT code", "energy_above_hull_meV_per_atom": 61, "magnetic_order": "none"}, "notes_on_the_results": {"notes": ["Within 1.5 eV of the Fermi level the density of states, per eV and atom and averaged over about 0.1 eV, is highest (0.84) at +0.75 eV. Within 1.5 eV of the Fermi level it is lowest (0.51) at −0.20 eV.", "The remaining notes are on the crystal's structure and ground state.", "Another structure of this formula, one from the Materials Project in space group Pnma, lies 22 meV per atom below the crystal."]}, "run_times": {"this_property": ["Our DFT code, r²SCAN single point with density of states (6 atoms, 1,183 k-points, 6,912-point k-mesh for the density of states): 16 s on 16 vCPUs (AMD EPYC)."]}}